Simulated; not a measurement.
{"formula": "MgZrPd2Cu2Al2", "space_group": "P-4m2", "property": "Bader charges", "method": {"name": "r²SCAN, with Bader's analysis of the density", "program": "our DFT code", "known_error": "In our tests on over 100 crystals, our DFT code's and VASP's mean charges of an element differed by 0.01 e in the median, and by about 0.3 e at most, in perchlorates, where our DFT code's match a calculation with all the electrons."}, "notes": ["Sites are numbered by element in the order of the structure's list, and are given only where an element's atoms differ by 0.05 e or more.", "A Bader charge is not an oxidation state: in a salt it's usually smaller, and in an alloy it also counts how the atoms share the space.", "Our own script averages the atoms' charges, and gives any maximum of the density on a bond between two like atoms of a non-metal or metalloid to those atoms.", "Electrons between the atoms, as in an electride, count as an atom's unless the density has a maximum there."], "values": {"mean_charges_e": {"Mg": 1.61, "Zr": 1.61, "Pd": -1.84, "Cu": -0.84, "Al": 1.07}, "charges_of_unlike_sites_e": {"Al1": 0.99, "Al2": 1.15}, "mean_basin_volumes_Å3": {"Mg": 5.4, "Zr": 13.0, "Pd": 23.8, "Cu": 17.3, "Al": 10.7}}, "structure": {"cell": {"a": 4.441, "c": 6.19}, "sites": [["Mg", "1a", 0, 0, 0], ["Zr", "1c", 0.5, 0.5, 0.5], ["Pd", "2g", 0, 0.5, 0.2512], ["Cu", "2g", 0, 0.5, 0.7601], ["Al", "1b", 0.5, 0.5, 0], ["Al", "1d", 0, 0, 0.5]], "relaxed_in": "r²SCAN", "starting_structure": "a calculated one from the Open Quantum Materials Database"}, "ground_state": {"method": "r²SCAN", "program": "our DFT code", "energy_above_hull_meV_per_atom": 99, "magnetic_order": "none"}, "run_times": {"this_property": ["Our DFT code, r²SCAN single point with Bader charges (8 atoms, 720 k-points): 38 s on 4 vCPUs (Intel Xeon)."]}}